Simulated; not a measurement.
{"fragment": "SiHCl2", "formula": "SiHCl2", "covered_by": "Co*, 6 in the cell, or 5.4 a nm²", "face": "CoSi₂(111)", "about": "Part of a network of reactions for the thermal atomic layer deposition of CoSi2 on itself. The slab was cut from the crystal at rev-vdW-DF2's lattice (a = 5.349 Å), and is 10.7 Å thick, with its lowest 50% of atoms held and Si outermost. In rev-vdW-DF2 it had the lowest surface energy of 18 endings of 9 low-index faces that aren't polar, each in its smallest cell, at chemical potentials midway between those of the film's equilibria with its two neighbouring solids. In rev-vdW-DF2's tests of this slab with Cl, CO and an adatom, a finer k-mesh than the energies' moved an energy of adsorption by up to 0.02 eV (1.6%), a wider cell (where the site was the same) by 0.01 eV (1.2%), and more held layers by 0.09 eV (7.5%), where the percentages are of those energies' mean size.", "method": "Plane-wave PAW DFT in our DFT code. rev-vdW-DF2 made the structures and vibrations, from starts that learned potentials proposed, and r²SCAN+rVV10, optB88-vdW and RPBE are single points on those structures. optB88-vdW is close kin to rev-vdW-DF2, so their agreement shows little. RPBE has no dispersion, so it binds large fragments too weakly, to the slab and to each other. A star marks what is adsorbed. Energies are electronic, with no zero-point energy unless they say so. PET-MAD ran with D3 dispersion. The slab is Co36Si72, with its lowest 54 atoms held, in a cell of 1.12 nm² by 27.5 Å, with a dipole correction. Its k-mesh is 2×2 shifted for structures and 3×3 shifted for energies, which are extrapolated from a Gaussian smearing of 0.2 eV. Each energy had a search for lower electronic states. rev-vdW-DF2's also tested for a magnet, and the other methods have spin only where it found one. But r²SCAN+rVV10, which favours magnets, was tried with spin on this layer in any case. In a bond or a structure the slab's atoms are marked (s) and the layer's (l), and z is from the slab's highest atom under the layer alone. Atoms count as bonded within 1.22 times the sum of their covalent radii plus 0.1 Å, and hollows of different stacking aren't told apart. Wavenumbers are with the slab held still, so by the reduced mass the stretch of a bond to one of its atoms is too low, by up to about half where that atom is much the lighter. The layer is held still too, so the stretch of a heavy atom's bond to one of its light atoms can be several times too low. The layer serves as the surface. Its atoms stay near their places in the lowest arrangement found in which all touch the slab, and none of the slab's moves by over about 1.8 Å. Each energy is taken against that layer alone. Whatever the equation names is added to the whole layer. Whether such a layer would form, or last at a process's temperature, isn't tested here.", "the_layer_alone_in_rev-vdW-DF2": {"copies_by_their_bonds": {"Co to 3 Co and 4 Si": 6}}, "known_errors": ["Against 9 binding energies of H, O and small molecules on Ru, Rh and Ir, derived from measurements, the mean absolute error was 0.33 eV (29% of the mean size) in rev-vdW-DF2, 0.49 (43%) in r²SCAN+rVV10, 0.33 (29%) in optB88-vdW and 0.29 (25%) in RPBE. In rev-vdW-DF2, all of them were too strong. RPBE's error is mostly that of NH₃ and two alkanes, which it binds too weakly or not at all. In rev-vdW-DF2, 7 differences between them of over 0.2 eV (0.61 on average) were 25% off, and 100% had the right sign. So rev-vdW-DF2 missed our pass mark (0.2 eV and 25%, with differences under 50% off and 85% right in sign). Trends between faces are barely tested. No measured case had a halogen, a precursor or a large ligand, or was on Mo or a compound.", "That check is of clean faces. Among spectators only two values were checked, water's binding among O on Ru and CO's barrier to burning among O on Rh (with 0.44 of a layer, against the measured 0.5), and the mean absolute error was 0.18 eV (20% of the mean size) in rev-vdW-DF2, 0.33 (37%) in r²SCAN+rVV10, 0.18 (21%) in optB88-vdW and 0.27 (30%) in RPBE. These are too few for a pass.", "A lower arrangement may exist. A fragment that is no step's reactant has seldom had such a start.", "Of 161 random states and tops on covered faces, a search twice as long from another seed found one lower by over 0.1 eV for 29 (18%), by 1.12 eV at most, and only a higher one for 25. It found one for 1 of the 2 that had none.", "In 14 random cases with no spin in the narrower cells, VASP's r²SCAN+rVV10 gave the saddles' heights over their two ends within 0.008 eV of this program's on average (1.0% of their mean size), and 0.04 eV at worst."], "search": "The learned potential PET-MAD relaxed 112 starts, and then 64 changes to the lowest. Another learned potential relaxed the lowest again, with more starts. DFT relaxed 3 of the proposed structures.", "reaction": "2 HCl(g) + SiH4(g) → SiHCl2* + 2.5 H2(g)", "its_energy_eV": {"covered": {"rev-vdW-DF2": -3.86, "r²SCAN+rVV10": -3.97, "optB88-vdW": -3.69, "RPBE": -2.73, "range": "1.24 eV, 35% of their mean size (0.28 eV without RPBE)", "signs": "agree"}, "clean": {"rev-vdW-DF2": -2.63, "r²SCAN+rVV10": -2.8, "optB88-vdW": -2.65, "RPBE": -1.74}}, "rise_from_the_clean_face_eV": {"rev-vdW-DF2": -1.23, "r²SCAN+rVV10": -1.16, "optB88-vdW": -1.04, "RPBE": -1.0, "range": "0.23 eV, 21% of their mean size (0.19 eV without RPBE)", "signs": "agree"}, "in_rev-vdW-DF2": {"bonded": "Cl to 1 Co (×2); Si to 4 Co and 3 Si; H to 1 Co", "bonded_on_the_clean_face": "Si to 1 Co and 2 Si", "bonds_to_the_slab_Å": {"Cl1–Co(l)": [2.33], "Si2–Co(l)": [2.24, 2.34, 2.35], "Si2–Co(s)": [2.47], "Si2–Si(s)": [2.79, 2.79, 2.89], "H3–Co(l)": [1.61], "Cl4–Co(l)": [2.33]}, "own_bonds_Å": {"Cl1–Si2": 2.22, "Si2–H3": 1.69, "Si2–Cl4": 2.22}, "bader_charge_e": -0.12, "bader_charges_e": {"Cl1": -0.63, "Si2": 1.6, "H3": -0.46, "Cl4": -0.63}, "work_function_eV": {"the_layer_alone": 4.79, "with_it": 4.98}, "wavenumbers_cm-1": "54 91 104 178 184 197 256 377 385 457 1012 1571", "structure_Å": "Cl1 0.00 0.00 2.68; Si2 1.63 -0.73 1.36; H3 1.63 -2.32 1.95; Cl4 3.26 0.00 2.68; Co(l) -0.18 0.41 0.39; Co(s) 1.63 -0.64 -1.11; Si(s) -0.32 -1.77 -0.34; Si(s) 1.62 1.63 -0.29; Si(s) 3.57 -1.77 -0.34; Co(l) 1.62 -2.75 0.39; Co(l) 3.43 0.42 0.39"}, "doubts": ["Some of these results are doubtful; see the notes after them."], "notes_on_the_results": {"doubts": ["SiHCl2* has a moment in r²SCAN+rVV10 that differs from rev-vdW-DF2's by over 2 μB, so that energy may include the slab's own magnetism.", "The layer alone has a moment in r²SCAN+rVV10 that differs from rev-vdW-DF2's by over 2 μB, so that energy may include the slab's own magnetism."]}, "run_times": ["a search for a fragment's layers with the learned potential PET-MAD (134 atoms): 1,951 s on 16 vCPUs (AMD EPYC).", "anneals by molecular dynamics, and relaxations with a learned potential, and not DFT (114 atoms): 98 s on one shared H100.", "relaxations with a learned potential, and not DFT, 2 runs (114 to 118 atoms): 1 to 21 s each on one shared H100.", "rev-vdW-DF2 relaxation of a slab in our DFT code, 7 runs (114 to 118 atoms): 121 to 707 s each on 16 vCPUs (AMD EPYC, Intel Xeon).", "rev-vdW-DF2 single point on a slab in our DFT code, with a search for lower electronic states, 3 runs (114 to 118 atoms): 68 to 585 s each on 16 vCPUs (AMD EPYC, Intel Xeon).", "a search for a fragment's poses with the learned potential PET-MAD (118 atoms): 688 s on 16 vCPUs (AMD EPYC).", "r²SCAN+rVV10 single point on a slab in our DFT code, with a search for lower electronic states, 2 runs (114 to 118 atoms): 173 to 343 s each on 16 vCPUs (AMD EPYC, Intel Xeon).", "optB88-vdW single point on a slab in our DFT code, with a search for lower electronic states, 2 runs (114 to 118 atoms): 67 to 125 s each on 16 vCPUs (AMD EPYC, Intel Xeon).", "RPBE single point on a slab in our DFT code, with a search for lower electronic states, 2 runs (114 to 118 atoms): 47 to 55 s each on 16 vCPUs (AMD EPYC).", "r²SCAN+rVV10 single point on a slab in our DFT code, with a search for lower electronic states, 2 runs (114 to 118 atoms): 403 to 503 s each on 32 vCPUs (AMD EPYC, Intel Xeon).", "rev-vdW-DF2 force constants of an adsorbate by finite differences in our DFT code (118 atoms): 543 s on 16 vCPUs (AMD EPYC)."]}